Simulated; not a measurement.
{"formula": "SrAg2InAl", "space_group": "Imm2", "property": "Bader charges", "method": {"name": "r²SCAN, with Bader's analysis of the density", "program": "our DFT code", "known_error": "In our tests on over 100 crystals, our DFT code's and VASP's mean charges of an element differed by 0.01 e in the median, and by about 0.3 e at most, in perchlorates, where our DFT code's match a calculation with all the electrons."}, "notes": ["Sites are numbered by element in the order of the structure's list, and are given only where an element's atoms differ by 0.05 e or more.", "A Bader charge is not an oxidation state: in a salt it's usually smaller, and in an alloy it also counts how the atoms share the space.", "Our own script averages the atoms' charges, and gives any maximum of the density on a bond between two like atoms of a non-metal or metalloid to those atoms.", "Electrons between the atoms, as in an electride, count as an atom's unless the density has a maximum there."], "structure": {"cell": {"a": 4.6, "b": 4.634, "c": 11.227}, "sites": [["Sr", "2a", 0, 0, 0], ["Ag", "2a", 0, 0, 0.3937], ["Ag", "2b", 0, 0.5, 0.7358], ["In", "2b", 0, 0.5, 0.2543], ["Al", "2a", 0, 0, 0.6211]], "relaxed_in": "r²SCAN", "starting_structure": "a calculated one from the Alexandria database"}, "values": {"mean_charges_e": {"Sr": 1.41, "Ag": -0.85, "In": -0.44, "Al": 0.73}, "charges_of_unlike_sites_e": {"Ag1": -0.93, "Ag2": -0.77}, "mean_basin_volumes_Å3": {"Sr": 20.5, "Ag": 27.4, "In": 27.9, "Al": 16.4}}, "ground_state": {"method": "r²SCAN", "program": "our DFT code", "energy_above_hull_meV_per_atom": 72, "magnetic_order": "none"}, "run_times": {"this_property": ["Our DFT code, r²SCAN single point with Bader charges (5 atoms, 864 k-points): 37 s on 4 vCPUs (AMD EPYC)."]}}